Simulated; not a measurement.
{"formula": "KMn2O(HPO4)(PO4)", "space_group": "P2_1/m", "property": "refractive index and optical absorption", "method": {"name": "r²SCAN+U by independent particles, moved to HSE06's gap, without excitons, local fields, phonons or spin–orbit coupling", "program": "dft", "known_error": "We have no test on magnets, and in our tests on 54 other crystals with direct gaps over 1.2 eV, it missed the refractive index measured below the gap by 3% on average."}, "notes": ["The onsets share the error of HSE06's gap. In our tests on 44 magnetic insulators of 3d metals, HSE06 missed the measured gap, mostly an edge of absorption, by 0.7 eV on average, and was usually too wide.", "The remaining notes are on the crystal's structure and ground state.", "In our tests on oxides, the gap in r²SCAN with a U missed measured ones by 0.5 eV on average, and was about as often too wide as too narrow.", "r²SCAN+U can choose the wrong magnetic order, or give one to a crystal that really has none."], "caution": "Some of these results are doubtful; see the notes after them.", "structure": {"cell": {"a": 6.253, "b": 6.911, "c": 8.85, "beta": 107.56}, "sites": [["K", "2e", 0.4472, 0.25, 0.8287], ["Mn", "2a", 0, 0, 0], ["Mn", "2e", 0.9627, 0.25, 0.2871], ["H", "2e", 0.5799, 0.25, 0.4941], ["P", "2e", 0.3895, 0.25, 0.1904], ["P", "2e", 0.9324, 0.25, 0.6543], ["O", "2e", 0.0196, 0.25, 0.5114], ["O", "2e", 0.2877, 0.25, 0.3285], ["O", "2e", 0.6433, 0.25, 0.2629], ["O", "2e", 0.6672, 0.25, 0.6059], ["O", "2e", 0.9179, 0.25, 0.0624], ["O", "4f", 0.0165, 0.0709, 0.7566], ["O", "4f", 0.3153, 0.0685, 0.0852]], "relaxed_in": "r²SCAN+U (U = 1.7 eV on Mn)", "starting_structure": "a measured one from the Crystallography Open Database"}, "values": {"refractive_index_at_long_wavelengths": 1.77, "electronic_permittivity": 3.14, "refractive_index_at_589_nm": 1.83, "refractive_index_at_589_nm_by_polarisation": {"along b": 1.78, "nearly perpendicular to the bc plane": 1.84, "at 4° from c": 1.88}, "birefringence_at_long_wavelengths": 0.066, "birefringence_at_589_nm": 0.093, "abbe_number": null, "onset_of_direct_absorption_at_1_per_μm_eV": 2.82, "onset_above_band_gap_eV": 0.46, "onset_of_direct_absorption_at_10_per_μm_eV": 3.82, "direct_absorption_at_589_nm_per_μm": 0, "efficiency_of_an_ideal_solar_cell_0.5_μm_thick_by_direct_absorption_percent": 6.1}, "ground_state": {"method": "r²SCAN+U", "program": "dft", "energy_above_hull_meV_per_atom": 0, "magnetic_order": "ferromagnetic"}, "notes_on_the_results": {"notes": ["Every transition is moved up by 1.52 eV, which makes the least direct gap 2.44 eV, as in HSE06. The band gap in HSE06 is 2.36 eV, and without phonons nothing is absorbed between the two.", "The transition across r²SCAN+U's least direct gap, at Γ, is forbidden or nearly so: its Kane energy 2|p|²/m is under 0.01 eV. No transition at that point up to 3.0 eV higher has a mean Kane energy of 1 eV.", "Direct absorption that is under 1 per μm, but can still matter in a thick piece, begins at the least direct gap of 2.44 eV.", "Some polarisation reaches 1 per μm at 2.80 eV, and at 2.90 eV all of them do, a spread of 0.10 eV. The first polarisation lies along c and the last along b, 90° apart.", "Up to 9 eV, the mean ε₂, smoothed, has peaks of 0.50 at 3.0 eV, 1.4 at 4.7 eV and 1.9 at 7.0 eV.", "The mean index rises by 0.0688 from 656 to 486 nm, for an Abbe number of 12.1, which doesn't count, since the crystal absorbs at or near those wavelengths.", "Sunlight (AM1.5G) offers 8.0 mA/cm² above the band gap of 2.36 eV, of which a film 500 nm thick on a mirror, with no reflection at its front, absorbs 3.3 by direct transitions. With only the radiative loss of a perfect absorber with that gap, a film's efficiency would be 6.1%. That is as uncertain as the absorption near the edge.", "The shift exceeds the gap that it corrects, so the strength of the absorption near the edge is uncertain. Where that absorption is strong, the index is uncertain too, even at long wavelengths. In a magnet one shift for all transitions is crude, and those within an ion's own shell, which colour many such crystals, are missing."]}, "run_times": {"this_property": ["HSE06 single point with band energies (30 atoms, 24 k-points, bands at 4 k-points, spin-polarised): 1.8 min on 16 vCPUs (AMD EPYC).", "r²SCAN+U single point with independent-particle optics, 2 runs (30 atoms, 120 k-points, spin-polarised): 77 s (1 k-point for the optics, 58 empty bands) and 20 min (102 empty bands) on 16 vCPUs (AMD EPYC).", "Together these used 6.3 vCPU-hours."]}}